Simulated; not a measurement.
{"formula": "La2Ti2O5S2", "space_group": "I4/mmm", "property": "Seebeck coefficient against doping and temperature", "of": {"carriers": "electrons"}, "method": {"name": "Boltzmann equation at a constant relaxation time, on HSE06's bands with spin–orbit coupling, as our own script fitted them to its levels and r²SCAN's", "program": "The DFT code and BoltzTraP2 26.3.1", "known_error": "In our only tests with gaps over 1 eV in r²SCAN, on three oxides and TiCoSb, whose gaps reach 2.2 eV, it fell short of all 14 measured coefficients, typically by a third. Our checks add no k-points between the lines that a note describes, so a value can occasionally be off by several times what they show, above all where many bands cross near an edge, as in a supercell."}, "notes": ["Each mass is that of one parabolic band with as many electrons and the same conductivity or Seebeck coefficient.", "While one sign of carrier conducts, the coefficient depends on how the relaxation time changes with energy, and not on its length. The second set of values has scattering in proportion to the density of states, which in doped crystals missed measurements by more, nearly always falling short, and sometimes had the wrong sign.", "The highest power factor is sought among the dopings of 10¹⁷ to 10²¹ per cm³ that give the coefficient the carriers' own sign, and leave the Fermi level within 0.5 eV of the gap.", "Doping only moves the Fermi level in the static crystal's bands, which is crude at 10²¹ per cm³. Phonon drag and polarons are left out, and whether the crystal can be so doped or so heated isn't calculated.", "The remaining notes are on the crystal's structure and ground state.", "The gap in r²SCAN is typically 20 to 30% too narrow, by our tests."], "caution": "Some of these results are doubtful; see the notes after them.", "structure": {"cell": {"a": 3.895, "c": 23.469}, "sites": [["La", "4e", 0, 0, 0.3356], ["Ti", "4e", 0, 0, 0.0763], ["O", "2a", 0, 0, 0], ["O", "8g", 0, 0.5, 0.0942], ["S", "4e", 0, 0, 0.2019]], "relaxed_in": "r²SCAN", "starting_structure": "a calculated one from the Alexandria database"}, "values": {"net_doping_per_cm3": [1e+18, 1e+19, 1e+20, 1e+21], "seebeck_coefficient_microvolt_per_K": {"300 K": [-560, -362, -170, -30], "600 K": [-628, -429, -232, -58], "900 K": [-667, -469, -271, -92]}, "seebeck_coefficient_with_scattering_by_density_of_states_microvolt_per_K": {"300 K": [-532, -334, -151, -25], "600 K": [-609, -411, -217, -40], "900 K": [-646, -448, -250, -55]}, "seebeck_coefficient_by_axis_microvolt_per_K": {"a": {"300 K": [-560, -362, -170, -30], "600 K": [-628, -429, -232, -58], "900 K": [-667, -468, -271, -92]}, "c": {"300 K": [null, null, null, null], "600 K": [null, null, null, null], "900 K": [null, null, null, null]}}, "conductivity_over_relaxation_time_1e18_per_ohm_m_s": {"300 K": [0.032, 0.32, 3.2, 28], "600 K": [0.031, 0.31, 3.1, 27], "900 K": [0.029, 0.29, 2.9, 24]}, "conductivity_over_relaxation_time_by_axis_1e18_per_ohm_m_s": {"a": {"300 K": [0.048, 0.48, 4.8, 42], "600 K": [0.047, 0.46, 4.6, 40], "900 K": [0.044, 0.44, 4.3, 37]}, "c": {"300 K": [null, null, null, null], "600 K": [null, null, null, null], "900 K": [null, null, null, null]}}, "undoped_seebeck_coefficient_microvolt_per_K": {"900 K": -126}, "undoped_seebeck_coefficient_with_scattering_by_density_of_states_microvolt_per_K": {"900 K": 28}, "undoped_seebeck_coefficient_by_axis_microvolt_per_K": {"a": {"900 K": -136}, "c": {"900 K": null}}, "undoped_conductivity_over_relaxation_time_1e18_per_ohm_m_s": {"900 K": 3.6e-05}, "undoped_conductivity_over_relaxation_time_by_axis_1e18_per_ohm_m_s": {"a": {"900 K": 5.4e-05}, "c": {"900 K": null}}, "undoped_carriers_of_each_sign_per_cm3": {"900 K": 680000000000000.0}, "fermi_level_above_the_conduction_band_bottom_eV": {"300 K": [-0.11, -0.05, 0.02, 0.24], "600 K": [-0.26, -0.14, -0.01, 0.24], "900 K": [-0.44, -0.26, -0.07, 0.21]}, "conductivity_mass_in_electron_masses": {"300 K": [0.87, 0.87, 0.88, 1.0], "600 K": [0.91, 0.91, 0.92, 1.1], "900 K": [0.97, 0.97, 0.98, 1.2]}, "seebeck_mass_in_electron_masses": {"300 K": [1.7, 1.7, 1.6, 1.0], "600 K": [1.4, 1.4, 1.4, 0.99], "900 K": [1.3, 1.3, 1.2, 1.1]}, "highest_power_factor_over_relaxation_time_1e10_W_per_m_K2_s": {"300 K": 9.3, "600 K": 18, "900 K": 27}, "doping_at_that_power_factor_per_cm3": {"300 K": 1e+20, "600 K": 2e+20, "900 K": 3e+20}, "seebeck_coefficient_at_that_power_factor_microvolt_per_K": {"300 K": -161, "600 K": -169, "900 K": -169}, "gap_of_these_bands_eV": 1.98}, "ground_state": {"method": "r²SCAN", "program": "dft", "energy_above_hull_meV_per_atom": 6, "magnetic_order": "none"}, "notes_on_the_results": {"notes": ["The bands are r²SCAN's, corrected by a fit to HSE06's own levels at 46 k-points. Near the edges the fit misses a point that is left out of it by about 2 meV, on average.", "The bands have a gap of 1.98 eV, against a gap of 1.19 eV in r²SCAN with spin–orbit coupling. HSE06 places f bands only roughly, so these results would be unreliable if the narrow f bands of La lay near a band edge, which this calculation doesn't tell.", "Within 0.3 eV of their bottom, the conduction bands have minima at Γ (one valley) and at the zone-boundary point k = (0, 0, 1) (one valley, 0.03 eV higher). Here k is in the reciprocal axes of the conventional cell. Valleys with a barrier of under 15 meV between them count as one. Where two bands cross, the interpolation can make the crossing look like a valley.", "The sums count the calculated bands' states within 1.2 eV of the band edges, with BoltzTraP2's limit on the Fermi function's argument (fd._FD_XMAX) set to 60. For the second set, our script finds the mean squared velocity at each energy in bins of 0.005 meV, on up to eight randomly shifted k-meshes.", "BoltzTraP2 interpolated the bands from 268 k-points that symmetry leaves distinct, and misses further points near the edges by about 1 meV. The crystal's lattice planes lie up to 11.7 Å apart, so each k-point near a band edge was put on a line of 16 across the zone, at right angles to those planes. As a check, the sums were repeated with lines of half as many, and with a Fourier series that is smoother from one line to the next, each time with other random shifts. That changes the given tables of Seebeck coefficients and conductivities by 5% or less, with a coefficient's size taken as at least 86 μV/K and at most 500. Any that it changes by over 5%, or doesn't give, is null, as is an axis's coefficient wherever its conductivity is. So is any mass or power factor that rests on one, or itself changes by over 10%, or whose best doping isn't settled. The values along an axis are null wherever it conducts under 2% as well as the best, since the fit's errors of a few meV can exceed the bands' own dispersion along it.", "The undoped values hang on the gap, and the coefficient above all on the assumption that electrons and holes have the same relaxation time. At 900 K the two sets disagree even in its sign, so the bands alone don't settle it. At 900 K they hold only for a perfect crystal, since a real one's defects can outnumber so few carriers. At 300 and 600 K so few carriers cross the gap that they aren't given.", "The values without an axis are for grains of all orientations side by side. It can conduct under 5% as well along c as it does at best, so the coefficient there is of little use."]}, "run_times": {"this_property": ["r²SCAN+SOC single point with band energies, 3 runs (11 atoms, 49 k-points): from 9 s (bands at 30 k-points) to 16 s (bands at 36 k-points) on 16 vCPUs (AMD EPYC), summing to 40 s.", "r²SCAN+SOC single point with band energies (11 atoms, 49 k-points, bands at 6 k-points): 19 s on 4 vCPUs (AMD EPYC).", "Gaussian-process model of a hybrid's correction to the bands, 3 runs: 1 s each on 4 vCPUs (AMD EPYC), summing to 3 s.", "HSE06+SOC single point with band energies, 2 runs (11 atoms, 25 k-points, light settings): 68 s (bands at 18 k-points) and 82 s (bands at 22 k-points) on 16 vCPUs (AMD EPYC).", "r²SCAN+SOC single point with band energies, 2 runs (11 atoms, 49 k-points, bands at 94 k-points): 15 to 23 s each on 16 vCPUs (Intel Xeon).", "BoltzTraP2, band interpolation and Boltzmann transport, 3 runs (11 atoms, 10 bands): from 13 s (148 irreducible k-points) to 17 s (268 irreducible k-points) on 4 vCPUs (AMD EPYC), summing to 46 s.", "BoltzTraP2, band interpolation and search for valleys (11 atoms, 10 bands, 86 irreducible k-points): 2 s on 4 vCPUs (AMD EPYC).", "Together these used 65 vCPU-minutes."]}}